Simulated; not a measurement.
{"formula": "Ti4Co3", "space_group": "R-3", "property": "magnetic ground state among collinear orders", "method": {"name": "r²SCAN", "program": "dft", "known_error": "On metals of V to Ni other than oxides and halides in our tests, it told rightly whether a magnet has a net moment or is an antiferromagnet in 82 of 96, made strong magnets' net moments 14% too large on average, and gave moments to 13 of 22 that have no magnetic order. Its competing phases and elements may have used any of our builds. Put on one zero, their energies agreed within 0.13 meV per atom in nine of ten, but about one magnetic run in fifty ended in another state."}, "notes": ["The moments are spins alone, and a site's is that within a sphere whose radius is about 0.4 of its atom's shortest bond.", "A label such as Ti1 counts that element's sites, in the structure's order.", "The polarisation is averaged over about 0.1 eV.", "Moments that are too large can reverse the polarisation's sign, as they do in iron.", "r²SCAN puts the magnetic metals Cr, Fe and Co too low in energy beside many of their compounds, so one that has been made can seem unstable, most of all where that element is among its competing phases.", "In our tests r²SCAN made most magnetic metals' net moments too large, a few by over half. A weak moment can be several times too large, and even a large one may not be real."], "caution": "Some of these results are doubtful; see the notes after them.", "values": {"magnetic_order": "ferrimagnetic", "kind_of_order_is_decided_in_this_method": true, "net_moment_μB_per_formula_unit": 0.84, "magnetisation_T": 0.1, "site_moments_μB": {"Ti1": -1.16, "Ti2": -0.44, "Ti3": -0.41, "Co": 1.38}, "spin_polarisation_at_fermi_level_percent": 72, "list_of_orders": [{"order": "the ground state's order (spins opposed in none of the Co–Co pairs at 2.99 Å and all of the Co–Ti1 pairs at 2.99 Å)", "energy_meV_per_magnetic_atom": -17.4}, {"order": "parallel spins", "energy_meV_per_magnetic_atom": 0}, {"order": "spins opposed in 1/3 of the Co–Co pairs at 2.99 Å and 5/6 of the Co–Ti1 pairs at 2.99 Å", "energy_meV_per_magnetic_atom": 41}, {"order": "spins opposed in all of the Co–Co pairs at 2.99 Å and half of the Co–Ti1 pairs at 2.99 Å", "energy_meV_per_magnetic_atom": 79}]}, "structure": {"cell": {"a": 11.321, "c": 5.245}, "sites": [["Ti", "3a", 0, 0, 0], ["Ti", "3b", 0, 0, 0.5], ["Ti", "18f", 0.0491, 0.244, 0.1694], ["Co", "18f", 0.0483, 0.2381, 0.6712]], "relaxed_in": "r²SCAN", "starting_structure": "a calculated one from the Alexandria database"}, "ground_state": {"method": "r²SCAN", "program": "dft", "energy_above_hull_meV_per_atom": 61}, "notes_on_the_results": {"notes": ["By their coarse meshes of k-points, the list's energies can be several meV off.", "Spins are parallel out to 2.99 Å, and opposed in all of the Co–Ti1 pairs at 3.01 Å and in none of the Co–Co pairs at 3.03 Å. That leaves out the Ti atoms with smaller moments.", "This is the lowest state found from 18 collinear starts. The list's distances and energies, per magnetic atom, are from rougher runs with fewer k-points, on the structure relaxed from parallel spins. With the two compared states relaxed and with the full k-points, this state lies 18.5 meV per magnetic atom below parallel spins. The list leaves out further states, from +45 up. The atoms that count as magnetic here are 1/8 of the Ti and all of the Co."]}}